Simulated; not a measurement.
{"material": "amorphous SiO₂/largely crystalline HfO₂ with an oxide layer of 75% Ba and 25% Y", "family": "dipole layers between amorphous silica and largely crystalline hafnia", "design": {"dopant": "Ba", "codopant": "Y", "share": 25}, "added_cations_1e14_per_cm2": {"Ba": 5.44, "Y": 1.81}, "method": "Learned potentials made this structure. NEP89 quenched the two films, and PET-MAD relaxed them, and then, with every mass set to 25 u, melted the middle of the stack at 5000 K, held it at 3200 K for 4.5 ps, cooled it to 1400 K in 9 ps and then to 100 K, and relaxed it. r²SCAN at 500 eV (PAW, Γ point, dipole correction) then relaxed it for up to 12 steps, towards 0.12 eV/Å. Atoms tagged 0 stayed where the potentials put them, and those tagged 2 moved as one body. The undoped stacks' and crystalline oxides' values were calculated beforehand in the DFT code, with the same PAW files. A threshold shift is the vacuum step of a blank, which is the same stack with a layer of HfO₂, less this stack's.", "check_against_measurements": "This method missed its check: for six elements, differences between mean shifts were 0.32 V off, where 0.25 was allowed and predicting no change gives 0.44. That supports a large change's direction, and not its size. The other quantities are unchecked. No measured shift was compared for Ba. Measured with Y alone, in other stacks: −0.14 V for 0.1 nm of its oxide, and −0.22 V for 0.7 nm (Zheng et al., IEEE Transactions on Electron Devices, 2022).", "limits": "There is no silicon channel, gate metal or fixed charge, and the layer was put at the interface by hand. The potentials have no explicit long-range electrostatics. PET-MAD's energies favour large dipoles more than r²SCAN's do, so it probably exaggerates differences between layers. The slab's free faces can set its gap. The melt's height is fixed by an assumed volume for each oxide, which the added thickness mostly repeats.", "note": "This is one small glass. Its step scatters from glass to glass by 0.6 to 1.2 V, depending on the layer, so only the mean of many is a prediction. A state's shares are as the DFT code divides it among the atoms, and another division would give other shares.", "zero_of_the_shifts": "The blank only adds HfO₂ to HfO₂, which should shift nothing, yet its vacuum step lies 0.26 ± 0.05 V from that of the stack with no layer, for an unknown cause. So the zero of these shifts is unsure by about that much, and those from the blank were mostly more negative than the measured ones.", "threshold_shift_of_all_cells_V": {"mean": -1.22, "standard_error": 0.086, "cells": 128, "mean_from_the_stack_with_no_layer": -0.955}, "r2SCAN": {"vacuum_step_hafnia_less_silica_eV": -0.609, "slab_gap_eV": 3.982, "highest_filled_state_shares": {"O": 0.96, "Si": 0.0, "Hf": 0.04, "Ba": 0.0, "Y": 0.0}, "lowest_empty_state_shares": {"O": 0.51, "Si": 0.03, "Hf": 0.1, "Ba": 0.17, "Y": 0.18}, "threshold_shift_V": -0.158, "largest_force_left_eV_per_angstrom": 0.088, "dopants": {"Ba": {"effective_coordination_number": 5.67, "oxygen_bond_angstrom": 2.727, "share_of_its_oxygens_on_Si": 0.53, "share_of_its_oxygens_on_Hf": 0.6}, "Y": {"effective_coordination_number": 4.2, "oxygen_bond_angstrom": 2.193, "share_of_its_oxygens_on_Si": 0.3, "share_of_its_oxygens_on_Hf": 0.8}}, "Si_O_Si_bridges": 42, "oxygens_on_one_Si": 12, "O_O_bonds": 0}, "structure_from_the_learned_potentials": {"cell_angstrom": [10.5, 10.5, 30.0], "elements": "O Si Si O O Si Si O O Si O O O O O O Si Si O O O O O Si O O O O O Si O O Si Si Si O O O O O Si O Si O O Si O Si O O O O O O Si Si Si O Si O Si O O O O O Si Si Si O O O O O Hf O O O O O Hf O Hf O Hf O O O O Hf O O O O O Hf O Hf Hf O Hf O O Hf Hf O O O O Hf O O Hf O O Hf Hf O Hf Hf O Hf Hf O O O Hf O O O O Hf O Hf O O Hf Hf O O O O O O O Ba O Ba O O O Ba O Y O Ba Ba O Ba Y O", "tags": "10001001011011011111001100001111101001110010110010011001110010110010011122221221212122121122222112222121121211221221121211111121211221122211111111111111111111111", "positions_angstrom": [[1.678, 6.243, 10.316], [0.858, 0.258, 6.762], [0.683, 7.931, 6.414], [0.767, 7.976, 8.044], [3.778, 2.053, 12.872], [5.648, 7.048, 6.669], [1.409, 3.101, 6.827], [1.703, 5.108, 12.632], [6.904, 7.275, 5.616], [3.226, 1.008, 11.825], [0.353, 8.533, 12.294], [8.52, 2.298, 8.29], [7.91, 1.406, 14.09], [4.3, 0.296, 10.829], [2.857, 6.079, 8.134], [2.362, 10.269, 12.517], [0.149, 5.914, 15.584], [7.537, 10.467, 13.347], [8.403, 7.914, 11.349], [2.032, 8.881, 10.285], [10.346, 3.455, 6.569], [1.143, 9.414, 5.88], [2.143, 1.723, 10.794], [9.523, 9.038, 11.496], [4.306, 6.373, 6.013], [8.108, 4.556, 7.068], [7.948, 8.412, 7.701], [8.141, 2.042, 5.816], [8.966, 10.184, 12.537], [7.678, 2.573, 9.676], [9.844, 5.798, 11.605], [2.541, 8.197, 17.243], [2.457, 6.215, 13.526], [8.178, 8.204, 6.08], [5.898, 0.237, 10.656], [1.36, 10.481, 8.285], [1.685, 6.778, 5.886], [0.688, 3.806, 10.666], [6.358, 9.502, 9.708], [2.689, 7.719, 12.806], [8.206, 0.493, 6.37], [6.148, 6.028, 7.817], [7.268, 2.224, 15.398], [6.993, 0.261, 7.465], [10.113, 4.531, 14.874], [1.901, 8.833, 11.897], [1.627, 2.932, 8.414], [8.802, 3.104, 6.893], [10.044, 9.516, 10.024], [5.395, 8.51, 7.398], [6.852, 3.969, 9.319], [8.493, 2.635, 11.012], [4.416, 6.274, 10.482], [9.749, 0.4, 6.884], [2.838, 5.842, 6.54], [1.96, 3.075, 9.944], [8.35, 6.289, 11.096], [7.295, 5.666, 12.093], [6.639, 9.308, 8.133], [1.596, 1.596, 6.194], [0.809, 5.31, 11.263], [2.412, 4.269, 6.254], [3.867, 5.956, 14.19], [6.376, 1.598, 9.941], [9.667, 7.594, 5.891], [8.064, 9.692, 5.375], [3.165, 5.79, 9.7], [0.899, 9.18, 9.135], [7.376, 5.182, 8.385], [8.268, 6.034, 9.472], [4.245, 10.126, 15.437], [3.205, 4.107, 9.997], [4.616, 6.564, 22.813], [4.286, 8.313, 24.624], [3.137, 10.064, 24.198], [7.095, 4.814, 24.578], [0.236, 4.764, 21.039], [9.539, 8.317, 24.622], [7.138, 10.067, 22.619], [6.39, 3.469, 14.934], [0.474, 1.314, 23.092], [0.439, 8.369, 20.888], [5.73, 4.813, 23.1], [7.906, 5.424, 17.057], [3.14, 3.063, 24.196], [1.843, 4.819, 24.574], [1.477, 6.336, 19.42], [7.143, 6.558, 22.617], [1.843, 2.635, 17.404], [1.363, 1.505, 19.173], [4.614, 3.064, 22.805], [4.612, 10.067, 22.814], [9.865, 6.567, 22.809], [1.841, 1.314, 24.564], [9.538, 4.819, 24.625], [4.538, 9.819, 20.188], [5.157, 7.729, 16.259], [8.394, 6.564, 24.202], [5.728, 1.316, 23.103], [9.536, 1.31, 24.62], [8.392, 3.065, 24.207], [5.218, 1.194, 20.874], [1.888, 3.068, 22.612], [1.95, 4.625, 18.557], [4.649, 3.056, 20.324], [7.144, 3.064, 22.62], [0.464, 10.371, 18.358], [9.864, 3.068, 22.816], [0.405, 1.715, 15.231], [10.488, 3.131, 16.446], [9.858, 10.064, 22.803], [7.097, 8.314, 24.57], [10.182, 6.584, 20.357], [1.888, 10.061, 22.611], [1.892, 6.564, 22.612], [9.422, 3.226, 20.583], [5.987, 9.709, 16.42], [4.283, 1.318, 24.624], [4.302, 7.237, 18.096], [3.14, 6.563, 24.2], [5.596, 4.789, 20.927], [1.527, 8.635, 19.044], [6.724, 6.496, 20.53], [5.27, 9.655, 18.368], [3.451, 8.093, 19.729], [1.39, 6.654, 14.73], [0.479, 4.818, 23.097], [7.166, 9.447, 14.524], [1.845, 8.316, 24.569], [6.199, 6.747, 18.633], [5.818, 8.34, 20.976], [8.392, 10.063, 24.2], [7.094, 1.318, 24.579], [8.359, 7.18, 17.815], [7.782, 8.951, 17.178], [4.285, 4.81, 24.619], [0.478, 8.318, 23.094], [5.726, 8.315, 23.1], [10.228, 7.638, 18.409], [8.346, 7.565, 19.984], [8.34, 5.046, 19.983], [2.68, 0.04, 19.669], [0.151, 1.533, 20.83], [9.57, 7.083, 15.851], [0.812, 5.138, 16.888], [10.148, 2.494, 12.809], [10.392, 3.236, 18.741], [3.858, 2.226, 15.539], [7.988, 2.222, 19.736], [8.478, 2.597, 16.466], [6.362, 1.186, 16.257], [5.313, 4.152, 11.685], [3.613, 5.407, 17.913], [7.338, 3.682, 18.233], [6.452, 0.09, 12.172], [9.937, 9.788, 15.938], [8.548, 10.179, 20.283], [2.701, 3.15, 19.841], [6.924, 6.027, 14.701], [3.356, 8.258, 15.216], [5.325, 3.098, 18.553]]}, "structure_after_r2SCAN": {"cell_angstrom": [10.5, 10.5, 30.0], "elements": "O Si Si O O Si Si O O Si O O O O O O Si Si O O O O O Si O O O O O Si O O Si Si Si O O O O O Si O Si O O Si O Si O O O O O O Si Si Si O Si O Si O O O O O Si Si Si O O O O O Hf O O O O O Hf O Hf O Hf O O O O Hf O O O O O Hf O Hf Hf O Hf O O Hf Hf O O O O Hf O O Hf O O Hf Hf O Hf Hf O Hf Hf O O O Hf O O O O Hf O Hf O O Hf Hf O O O O O O O Ba O Ba O O O Ba O Y O Ba Ba O Ba Y O", "tags": "10001001011011011111001100001111101001110010110010011001110010110010011122221221212122121122222112222121121211221221121211111121211221122211111111111111111111111", "positions_angstrom": [[1.656, 6.286, 10.267], [0.858, 0.258, 6.762], [0.683, 7.931, 6.414], [0.767, 7.976, 8.044], [3.821, 2.081, 12.822], [5.648, 7.048, 6.669], [1.409, 3.101, 6.827], [1.775, 5.112, 12.536], [6.904, 7.275, 5.616], [3.24, 1.034, 11.799], [0.39, 8.563, 12.274], [8.52, 2.298, 8.29], [7.998, 1.45, 13.955], [4.286, 0.326, 10.773], [2.857, 6.079, 8.134], [2.402, 10.28, 12.503], [0.319, 5.918, 15.418], [7.605, 10.519, 13.235], [8.425, 7.918, 11.331], [2.052, 8.907, 10.258], [10.346, 3.455, 6.569], [1.143, 9.414, 5.88], [2.121, 1.762, 10.81], [9.553, 9.034, 11.46], [4.306, 6.373, 6.013], [8.108, 4.556, 7.068], [7.948, 8.412, 7.701], [8.141, 2.042, 5.816], [9.005, 10.246, 12.4], [7.671, 2.576, 9.671], [9.863, 5.833, 11.602], [2.779, 8.241, 17.029], [2.605, 6.204, 13.388], [8.178, 8.204, 6.08], [5.886, 0.25, 10.622], [1.36, 10.481, 8.285], [1.685, 6.778, 5.886], [0.66, 3.85, 10.602], [6.352, 9.492, 9.705], [2.777, 7.728, 12.689], [8.206, 0.493, 6.37], [6.148, 6.028, 7.817], [7.416, 2.252, 15.289], [6.993, 0.261, 7.465], [10.304, 4.535, 14.7], [1.939, 8.852, 11.863], [1.627, 2.932, 8.414], [8.802, 3.104, 6.893], [10.04, 9.502, 9.983], [5.395, 8.51, 7.398], [6.852, 3.969, 9.319], [8.477, 2.638, 11.008], [4.395, 6.326, 10.482], [9.749, 0.4, 6.884], [2.838, 5.842, 6.54], [1.953, 3.107, 9.94], [8.375, 6.296, 11.06], [7.303, 5.661, 12.019], [6.639, 9.308, 8.133], [1.596, 1.596, 6.194], [0.814, 5.339, 11.224], [2.412, 4.269, 6.254], [4.054, 5.882, 13.92], [6.376, 1.591, 9.889], [9.667, 7.594, 5.891], [8.064, 9.692, 5.375], [3.155, 5.82, 9.701], [0.899, 9.18, 9.135], [7.376, 5.182, 8.385], [8.302, 6.035, 9.438], [4.442, 10.168, 15.274], [3.193, 4.139, 10.004], [4.927, 6.57, 22.534], [4.597, 8.319, 24.345], [3.449, 10.069, 23.919], [7.406, 4.82, 24.299], [0.533, 4.767, 20.74], [9.85, 8.322, 24.342], [7.449, 10.073, 22.34], [6.511, 3.489, 14.852], [0.785, 1.32, 22.813], [0.686, 8.39, 20.638], [6.042, 4.819, 22.821], [8.174, 5.416, 16.862], [3.452, 3.069, 23.917], [2.154, 4.825, 24.295], [1.712, 6.411, 19.163], [7.455, 6.564, 22.338], [2.07, 2.696, 17.172], [1.613, 1.535, 18.922], [4.925, 3.07, 22.526], [4.923, 10.072, 22.535], [10.176, 6.573, 22.53], [2.152, 1.32, 24.285], [9.85, 4.825, 24.346], [4.752, 9.826, 20.0], [5.346, 7.742, 16.02], [8.705, 6.57, 23.922], [6.04, 1.322, 22.824], [9.848, 1.315, 24.341], [8.703, 3.071, 23.928], [5.462, 1.206, 20.611], [2.199, 3.074, 22.333], [2.17, 4.672, 18.358], [4.867, 3.061, 20.095], [7.455, 3.07, 22.341], [0.694, 10.415, 18.108], [10.175, 3.074, 22.537], [0.528, 1.698, 15.092], [10.666, 3.151, 16.284], [10.169, 10.07, 22.524], [7.408, 8.319, 24.291], [10.433, 6.6, 20.11], [2.199, 10.067, 22.332], [2.204, 6.569, 22.333], [9.667, 3.233, 20.352], [6.184, 9.713, 16.249], [4.594, 1.324, 24.345], [4.527, 7.285, 17.889], [3.452, 6.569, 23.92], [5.878, 4.774, 20.644], [1.763, 8.681, 18.804], [6.97, 6.507, 20.271], [5.466, 9.591, 18.174], [3.664, 8.107, 19.534], [1.603, 6.642, 14.63], [0.79, 4.824, 22.818], [7.314, 9.458, 14.39], [2.156, 8.322, 24.29], [6.419, 6.711, 18.38], [6.076, 8.342, 20.709], [8.703, 10.069, 23.921], [7.406, 1.324, 24.3], [8.608, 7.198, 17.58], [7.988, 8.967, 16.988], [4.596, 4.815, 24.34], [0.789, 8.323, 22.814], [6.038, 8.321, 22.821], [10.469, 7.711, 18.151], [8.593, 7.56, 19.716], [8.6, 5.054, 19.781], [2.936, 0.076, 19.393], [0.413, 1.538, 20.576], [9.741, 7.1, 15.626], [0.96, 5.171, 16.74], [10.236, 2.464, 12.72], [10.607, 3.214, 18.506], [4.074, 2.259, 15.487], [8.231, 2.235, 19.505], [8.648, 2.633, 16.304], [6.552, 1.187, 16.149], [5.298, 4.195, 11.722], [3.819, 5.456, 17.693], [7.527, 3.732, 18.067], [6.443, 0.122, 12.134], [10.141, 9.802, 15.73], [8.84, 10.188, 19.994], [2.934, 3.175, 19.599], [7.046, 6.048, 14.585], [3.543, 8.332, 15.012], [5.511, 3.095, 18.312]]}, "run_times": ["melt and quench of 2 cells with the learned potential PET-MAD, 64 runs (161 atoms): 1,936 to 6,638 s each on 4 vCPUs (AMD EPYC, Intel Xeon).", "r²SCAN relaxation, 128 runs (161 atoms): 107 to 960 s each on 16 vCPUs (AMD EPYC, Intel Xeon).", "HSE06 single point, 4 runs (161 atoms): 423 to 945 s each on 16 vCPUs (AMD EPYC, Intel Xeon)."]}